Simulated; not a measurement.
{"formula": "SrCaCu2Ga2", "space_group": "P-3m1", "property": "orbital make-up of the electronic states", "method": {"name": "r²SCAN, with Löwdin's projections of the states", "program": "our DFT code", "known_error": "In our tests on 61 crystals, our DFT code and VASP agreed within 0.05 eV on a centre and 1 point on a share nine times in ten, but another choice of orbitals often changes a share by 10 to 60% of itself, and typically moves a centre by 0.1 eV, or by 0.3 for an early metal's d and 0.7 for a metal's p."}, "notes": ["Our DFT code projects the states on free atoms' orbitals, made orthogonal by Löwdin's method, and our own script averages over energy, so counts and shares are approximate.", "A shell's centre is the mean energy of the middle 80% of its filled states, over all its element's atoms, and its marks are the means around their 10% and 90% points. Its count includes its share of the bonds, so a formally empty shell has one too.", "Energies are from the Fermi level, and states are counted down to −12 eV, or −17 for Ga 4s and Ga 4p. A shell may have gaps between its marks, so its centre is a mean and needn't be a level. Weight in a distant band can pull a mark far out, and the centre too.", "Densities of states are of both spins, and are converged to about 5%, except beside narrow peaks and in dips. Those at the Fermi level are averaged over about 0.1 eV, so beside a steep edge they take in its tail.", "The rest of the states lies in shells that aren't named, such as most elements' outer s, or in no orbital, as between the atoms. Most metals' empty p shells aren't projected on, so their neighbours' counts and shares take in part of that weight.", "The empty d shells of Sr and Ca are projected on for the shares, and not for the counts.", "The d shells of Sr and Ca are wide enough to take in part of the neighbours' states, so their weight at the Fermi level can be too high."], "structure": {"cell": {"a": 4.325, "c": 8.146}, "sites": [["Sr", "1a", 0, 0, 0], ["Ca", "1b", 0, 0, 0.5], ["Cu", "2d", "1/3", "2/3", 0.2759], ["Ga", "2d", "1/3", "2/3", 0.7259]], "relaxed_in": "r²SCAN", "starting_structure": "a calculated one from the Alexandria database"}, "values": {"filled_shells": {"Cu 3d": {"electrons_per_atom": 9.8, "centre_eV": -3.0, "lower_mark_eV": -3.4, "upper_mark_eV": -2.6}, "Ga 4s": {"electrons_per_atom": 1.6, "centre_eV": -6.13, "lower_mark_eV": -7.4, "upper_mark_eV": -2.0}, "Ga 4p": {"electrons_per_atom": 2.9, "centre_eV": -1.79, "lower_mark_eV": -3.8, "upper_mark_eV": -0.2}}, "states_at_the_fermi_level_per_eV_per_atom": 0.65, "mean_states_per_eV_per_atom_in_ranges_from_the_fermi_level": {"−1.5 to 0 eV": 0.5, "−0.3 to 0 eV": 0.68, "0 to 0.3 eV": 0.59, "0 to 1.5 eV": 0.47}, "shares_at_the_fermi_level_percent": {"Ga 4p": 57, "Sr 4d": 14, "Ca 3d": 11, "Cu 3d": 7, "Ga 4s": 2, "the rest": 9}, "states_at_the_fermi_level_per_eV_per_atom_of_its_element": {"Sr 4d": 0.55, "Ca 3d": 0.44, "Cu 3d": 0.13, "Ga 4s": 0.034, "Ga 4p": 1.1}}, "ground_state": {"method": "r²SCAN", "program": "our DFT code", "energy_above_hull_meV_per_atom": 62, "magnetic_order": "none"}, "notes_on_the_results": {"notes": ["Within 1.5 eV of the Fermi level the density of states, per eV and atom and averaged over about 0.1 eV, is highest (0.72) at +0.60 eV. It stays above half of that from −1.28 to +0.88 eV. Within 1.5 eV of the Fermi level it is lowest (0.19) at +1.20 eV."]}, "run_times": {"this_property": ["Our DFT code, r²SCAN single point with density of states, 2 runs (6 atoms, 500 k-points, 2,592-point k-mesh for the density of states): 11 to 12 s each on 16 vCPUs (AMD EPYC).", "Of these, the runs added for the analysis of the shells (methods run: r²SCAN) used 2.9 vCPU-minutes.", "Of these, the runs added for the analysis of the Fermi level (methods run: r²SCAN) used 3.2 vCPU-minutes.", "A calculation may also rest on runs that weren't added for it."]}}